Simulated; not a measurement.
{"formula": "Sr4AuN", "space_group": "I4_1/a", "property": "plasma frequency and Fermi velocity", "method": {"name": "r²SCAN", "program": "The DFT code and BoltzTraP2 26.3.1", "known_error": "In our tests on 28 metals, its plasma frequencies missed the measured ones by 13% in the median and were mostly too high, most of all in the magnets Fe and FeSn, at 1.7 and 2.6 times the measured."}, "notes": ["BoltzTraP2 interpolated the bands from 12869 irreducible k-points. The sums over the Fermi surface are at 300 K, without spin–orbit coupling. The plasma frequency is Drude's, unscreened. All electrons are taken to have one mean free path λ, which isn't calculated. Correlations that make electrons heavier are left out."], "structure": {"origin_choice": 2, "cell": {"a": 7.193, "c": 15.477}, "sites": [["Sr", "16f", 0.1562, 0.0038, 0.7036], ["Au", "4a", 0, 0.25, 0.125], ["N", "4b", 0, 0.25, 0.625]], "relaxed_in": "r²SCAN", "starting_structure": "a calculated one from the Alexandria database"}, "values": {"plasma_frequency_eV": 1.58, "rms_fermi_velocity_1e5_m_per_s": 2.89, "resistivity_times_mean_free_path_1e-16_ohm_m2": 62.0, "lowest_plasma_frequency_eV": 1.22, "highest_plasma_frequency_eV": 1.73, "resistivity_times_mean_free_path_along_best_axis_1e-16_ohm_m2": 52.9, "resistivity_times_mean_free_path_along_worst_axis_1e-16_ohm_m2": 94.6}, "ground_state": {"method": "r²SCAN", "program": "dft", "energy_above_hull_meV_per_atom": 102, "magnetic_order": "none"}, "notes_on_the_results": {"notes": ["The plasma frequency is 1.73 eV in the ab plane and 1.22 along c, with a root mean square of 1.58. On their own k-mesh, these sums have 0.38 states per eV and atom at the Fermi level.", "The resistivity times λ is 52.9 × 10⁻¹⁶ Ω m² in the ab plane and 94.6 along c, with a harmonic mean of 62.0."]}, "run_times": {"this_property": ["r²SCAN single point with band energies, 25 runs (12 atoms, 128 k-points): from 9 s (bands at 34 k-points) to 2.3 min (bands at 1,430 k-points) on 16 vCPUs, summing to 20 min.", "BoltzTraP2, band interpolation and Boltzmann transport, 5 runs (12 atoms, 7 bands): from 3 s (231 irreducible k-points) to 13 s (1,549 irreducible k-points) on 4 vCPUs (Intel Xeon), summing to 27 s.", "BoltzTraP2, band interpolation and Boltzmann transport, 2 runs (12 atoms, 7 bands): 69 s (4,577 irreducible k-points) and 9.5 min (12,869 irreducible k-points) on 32 vCPUs.", "Together these used 11 vCPU-hours."]}}